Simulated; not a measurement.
{"material": "amorphous In₆₉Ge₁₇Al₁₄ oxide", "family": "amorphous oxide semiconductors", "design": {"base": "In", "second": "Ge", "second_percent": 17, "third": "Al", "third_percent": 14, "fourth": null, "fourth_percent": 0}, "nominal_atomic_percent": {"Al": 5.42, "Ge": 6.58, "In": 26.69, "O": 61.32}, "method": "One cell of this glass, which learned potentials quenched from the melt and DFT then relaxed. One cell's values scatter about the glass's. Springs kept the hot anions from pairing. So fast a quench leaves more disorder than a real glass has, and the composition may really crystallise or unmix. VASP then calculated the cells in r²SCAN+rVV10 at one k-point, without spin. A cell counts as relaxed if no force is over 0.15 eV/Å. A learned potential proposes how the ions follow a strain or a field, and directions in which it slides are pinned. That can leave one cell's modulus a fifth too high. The moduli are Voigt's averages, an upper bound. Neighbours are counted within 1.32 times the cation's usual distance to its three nearest anions, and their means are over the cations. The mean bond length averages each kind of bond's median. The formation energy is from the elements' crystals and molecules, whose runs had their own cutoff and k-meshes, with no correction. The electrons' responses are plain r²SCAN's. The spectrum is of independent electrons on a finer mesh, with the empty bands raised by HSE06's shift. Tauc's line is fitted where α is 30,000 to 200,000 per cm, and no gap is given where it ends well below the cells' lowest transitions. The index is at 633 nm, from ε∞ in a finite field, with that spectrum's dispersion.", "check_against_measurements": {"summary": "Against measurements on dense films and bulk glasses of oxides and oxynitrides, this method's mean error, and its root-mean-square error in a change, were: density 1% low and 5% (45 cases); Young's modulus 18% low and 21% (29 cases); index 1% high and 3% (34 cases); dielectric constant κ 3% low and 37% (76 cases); Tauc gap 13% low and 23% (31 cases, and 1 with no value). Over amorphous materials of all sorts, they were 1% high and 2% for 50 bond lengths, and 1% high and 13% for 53 coordination numbers. No formation energy or thermal conductivity was compared.", "properties": {"density": {"bar": "met", "least_change_taken_as_resolved": "12%"}, "Young's modulus": {"bar": "missed, with an error in a change of 21% (23% among films), against a bar of 11% and 64% for predicting no change", "least_change_taken_as_resolved": "26%"}, "refractive index": {"bar": "missed, with an error in a change of 4.1% among films, against a bar of 3.5% and 19% for predicting no change", "least_change_taken_as_resolved": "7%"}, "dielectric constant κ": {"bar": "missed, with an error in a change of 37% (45% among films), against a bar of 15% and 90% for predicting no change", "least_change_taken_as_resolved": "57%"}, "mean bond length": {"bar": "missed, with an error in a change of 2.7% among films, against a bar of 2% and 22% for predicting no change", "least_change_taken_as_resolved": "4%"}, "mean coordination number": {"bar": "missed, with an error in a change of 13% (15% among films), against a bar of 10% and 69% for predicting no change", "least_change_taken_as_resolved": "17%"}}}, "atoms_in_the_cell": {"Al": 6, "Ge": 6, "In": 26, "O": 60}, "density_g_per_cm3": 6.041, "youngs_modulus_gpa": 107.909, "mean_coordination": 5.184, "mean_bond_length_angstrom": 2.061, "formation_energy_ev_per_atom": -2.008, "static_dielectric_constant": 13.352, "refractive_index": 1.999, "bulk_modulus_gpa": 92.329, "shear_modulus_gpa": 41.338, "electronic_dielectric_constant": 3.822, "hse06_gap_between_levels_at_gamma_ev": 2.686, "failures": [], "structure_from_the_learned_potential": {"cubic_cell_side_angstrom": 10.782, "positions_angstrom": {"Al": [[5.161, 2.005, 6.717], [9.624, 2.467, 7.373], [1.152, 7.369, 5.331], [4.989, 4.89, 5.286], [0.511, 0.003, 3.506], [7.346, 0.756, 8.471]], "Ge": [[7.119, 0.972, 0.767], [2.676, 1.868, 4.808], [9.532, 5.632, 1.771], [4.993, 6.965, 3.288], [7.013, 6.586, 6.421], [8.731, 0.819, 4.91]], "In": [[3.357, 3.969, 2.257], [3.966, 7.225, 7.331], [0.203, 2.759, 2.596], [6.58, 4.545, 8.393], [4.303, 2.828, 10.059], [1.31, 4.242, 10.422], [7.229, 7.665, 1.299], [1.02, 7.387, 9.623], [6.657, 4.339, 1.259], [10.286, 9.805, 7.416], [9.935, 5.87, 7.333], [1.764, 7.165, 2.021], [5.816, 2.267, 3.492], [3.007, 9.945, 6.167], [9.38, 8.129, 4.207], [2.007, 4.473, 7.077], [1.958, 1.525, 8.037], [8.315, 4.284, 4.725], [4.607, 9.986, 2.779], [4.66, 9.809, 9.687], [6.287, 9.677, 5.999], [7.959, 8.1, 8.994], [10.222, 9.648, 0.781], [4.496, 6.522, 10.6], [2.222, 0.593, 0.443], [9.705, 1.842, 10.258]], "O": [[0.825, 5.898, 6.192], [0.246, 5.976, 0.935], [8.766, 0.39, 0.761], [4.167, 5.329, 3.7], [8.722, 6.956, 2.665], [7.471, 8.267, 6.876], [0.683, 7.008, 3.71], [10.522, 3.308, 0.655], [3.848, 10.114, 0.851], [5.643, 6.753, 5.065], [9.462, 3.909, 6.449], [6.134, 8.402, 2.935], [6.32, 0.543, 2.253], [8.584, 6.405, 5.458], [10.043, 1.251, 3.83], [10.409, 9.437, 2.875], [9.594, 0.933, 6.466], [4.622, 9.3, 7.615], [8.109, 9.976, 4.774], [6.73, 4.192, 3.371], [3.903, 1.353, 3.539], [7.589, 2.103, 4.752], [9.702, 4.384, 3.055], [1.983, 3.191, 3.639], [1.051, 0.844, 2.094], [0.371, 0.247, 10.227], [8.206, 5.53, 0.615], [6.352, 0.453, 9.981], [3.619, 1.187, 6.443], [5.465, 4.708, 10.167], [5.037, 3.004, 1.485], [10.725, 8.663, 5.689], [5.978, 8.123, 10.266], [3.138, 7.415, 9.278], [6.667, 4.758, 6.188], [3.467, 0.879, 9.471], [2.54, 2.783, 0.617], [4.894, 3.079, 5.315], [1.249, 8.545, 0.516], [3.561, 7.939, 2.85], [1.645, 2.639, 6.138], [8.466, 10.17, 8.498], [6.409, 0.745, 6.971], [8.764, 8.322, 0.115], [8.304, 2.237, 8.578], [2.66, 3.49, 8.824], [0.759, 5.458, 8.827], [5.815, 6.532, 7.842], [7.587, 2.62, 0.464], [10.196, 7.896, 8.393], [5.461, 2.809, 8.243], [8.128, 5.985, 8.267], [4.676, 9.845, 4.835], [0.131, 2.492, 8.552], [2.679, 7.942, 5.891], [2.835, 5.579, 0.879], [5.594, 6.259, 1.665], [1.494, 10.329, 7.617], [3.799, 5.269, 6.551], [1.77, 0.256, 4.707]]}}, "structure_relaxed_by_dft": {"cubic_cell_side_angstrom": 10.768, "positions_angstrom": {"Al": [[5.147, 1.991, 6.703], [9.607, 2.488, 7.361], [1.153, 7.354, 5.308], [4.973, 4.882, 5.301], [0.501, 10.766, 3.503], [7.316, 0.782, 8.452]], "Ge": [[7.1, 0.973, 0.764], [2.678, 1.863, 4.81], [9.532, 5.625, 1.735], [5.0, 6.953, 3.302], [7.014, 6.55, 6.469], [8.712, 0.823, 4.916]], "In": [[3.36, 3.952, 2.254], [3.969, 7.203, 7.325], [0.207, 2.755, 2.59], [6.623, 4.471, 8.398], [4.298, 2.799, 10.052], [1.325, 4.243, 10.398], [7.223, 7.672, 1.307], [1.012, 7.397, 9.632], [6.657, 4.344, 1.246], [10.263, 9.794, 7.412], [9.94, 5.892, 7.311], [1.788, 7.168, 2.005], [5.814, 2.277, 3.486], [2.998, 9.924, 6.157], [9.35, 8.112, 4.201], [1.988, 4.461, 7.07], [1.936, 1.513, 8.043], [8.313, 4.304, 4.705], [4.606, 9.978, 2.785], [4.635, 9.778, 9.669], [6.273, 9.635, 5.993], [7.95, 8.112, 9.004], [10.213, 9.657, 0.787], [4.517, 6.502, 10.562], [2.212, 0.565, 0.439], [9.679, 1.867, 10.254]], "O": [[0.825, 5.874, 6.147], [0.262, 6.005, 0.898], [8.75, 0.391, 0.76], [4.176, 5.313, 3.701], [8.711, 6.934, 2.65], [7.452, 8.248, 6.904], [0.688, 7.012, 3.682], [10.513, 3.334, 0.653], [3.86, 10.099, 0.856], [5.624, 6.746, 5.098], [9.459, 3.923, 6.428], [6.149, 8.394, 2.965], [6.319, 0.54, 2.262], [8.567, 6.405, 5.446], [10.03, 1.252, 3.836], [10.37, 9.424, 2.879], [9.579, 0.943, 6.473], [4.626, 9.275, 7.599], [8.099, 9.955, 4.785], [6.738, 4.196, 3.348], [3.906, 1.355, 3.53], [7.574, 2.113, 4.748], [9.697, 4.382, 3.034], [1.982, 3.178, 3.638], [1.022, 0.828, 2.075], [0.359, 0.267, 10.188], [8.209, 5.523, 0.567], [6.322, 0.473, 9.962], [3.606, 1.175, 6.437], [5.473, 4.678, 10.148], [5.043, 2.986, 1.471], [10.706, 8.638, 5.689], [5.985, 8.13, 10.262], [3.14, 7.435, 9.283], [6.651, 4.728, 6.184], [3.453, 0.856, 9.456], [2.532, 2.762, 0.629], [4.87, 3.071, 5.308], [1.274, 8.582, 0.525], [3.567, 7.934, 2.856], [1.63, 2.626, 6.138], [8.445, 10.187, 8.498], [6.402, 0.737, 6.937], [8.767, 8.321, 0.126], [8.258, 2.287, 8.545], [2.663, 3.479, 8.816], [0.772, 5.475, 8.804], [5.792, 6.474, 7.886], [7.593, 2.624, 0.454], [10.168, 7.89, 8.394], [5.449, 2.774, 8.238], [8.112, 5.971, 8.216], [4.664, 9.831, 4.831], [0.116, 2.516, 8.552], [2.671, 7.921, 5.897], [2.85, 5.564, 0.862], [5.596, 6.261, 1.659], [1.485, 10.304, 7.604], [3.777, 5.254, 6.551], [1.773, 0.243, 4.684]]}}, "run_times": ["melt and quench on the learned potential PET-MAD-S 1.6 (with VASP's single points, to correct its pressure), 6 runs (98 to 101 atoms): 1,580 to 3,876 s each on 16 vCPUs (AMD EPYC, Intel Xeon).", "r²SCAN+rVV10 relaxation in VASP, 6 runs (98 to 101 atoms): 1,127 to 14,041 s each on 16 vCPUs (AMD EPYC).", "r²SCAN response to a field in VASP, 4 runs (98 to 101 atoms): 1,077 to 1,675 s each on 16 vCPUs (AMD EPYC, Intel Xeon).", "r²SCAN+rVV10 force constants in VASP, 4 runs (98 to 101 atoms): 1,762 to 1,874 s each on 16 vCPUs (AMD EPYC, Intel Xeon).", "r²SCAN+rVV10 elastic constants in VASP, 6 runs (98 to 101 atoms): 2,148 to 3,139 s each on 16 vCPUs (AMD EPYC, Intel Xeon).", "HSE06 levels in VASP, 4 runs (98 to 101 atoms): 99 to 490 s each on 16 vCPUs (AMD EPYC).", "r²SCAN optical spectrum in VASP, 4 runs (98 to 101 atoms): 1,003 to 2,238 s each on 16 vCPUs (AMD EPYC, Intel Xeon)."]}